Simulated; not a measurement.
{"formula": "Ca6Pt2O", "space_group": "P2_1/c", "property": "electric field gradients and quadrupole couplings", "method": {"name": "r²SCAN", "program": "dft", "known_error": "In our tests on 74 crystals, 83 quadrupole couplings of various elements lay typically 10% from the measured ones, and within 25% four times in five, though small ones can be far off."}, "notes": ["The gradients are for atoms at rest. Vzz is the tensor's principal value of largest size. A coupling is the size of eQVzz/h, for the isotope's tabulated quadrupole moment Q (Stone, IAEA, INDC(NDS)-0833, 2021). A site's number counts its element's sites in the structure's order.", "Spin–orbit coupling is left out, which can move the gradients at and beside Pt. In our tests it moved some heavy elements' by next to nothing, and Bi's in Bi₂Se₃ by over half."], "caution": "Some of these results are doubtful; see the notes after them.", "structure": {"cell": {"a": 6.558, "b": 7.489, "c": 11.244, "beta": 124.36}, "sites": [["Ca", "4e", 0.1231, 0.0364, 0.241], ["Ca", "4e", 0.2133, 0.6986, 0.06], ["Ca", "4e", 0.3646, 0.1578, 0.0577], ["Pt", "4e", 0.2875, 0.108, 0.751], ["O", "2a", 0, 0, 0]], "relaxed_in": "r²SCAN", "starting_structure": "a calculated one from the Alexandria database"}, "values": {"sites": {"Ca1": {"Vzz_1e21_V_per_m2": 2.67, "asymmetry": 0.57, "isotope": "43Ca", "quadrupole_coupling_size_MHz": 2.64, "highest_NQR_line_MHz": 0.546}, "Ca2": {"Vzz_1e21_V_per_m2": 2.93, "asymmetry": 0.32, "isotope": "43Ca", "quadrupole_coupling_size_MHz": 2.89, "highest_NQR_line_MHz": 0.613}, "Ca3": {"Vzz_1e21_V_per_m2": 1.66, "asymmetry": 0.58, "isotope": "43Ca", "quadrupole_coupling_size_MHz": 1.64, "highest_NQR_line_MHz": 0.339}, "Pt": {"Vzz_1e21_V_per_m2": null}, "O": {"Vzz_1e21_V_per_m2": 1.59, "asymmetry": 0.66, "Vzz_axis": "towards a neighbouring Ca", "isotope": "17O", "quadrupole_coupling_size_MHz": 0.984, "highest_NQR_line_MHz": 0.275}}}, "ground_state": {"method": "r²SCAN", "program": "dft", "energy_above_hull_meV_per_atom": 62, "magnetic_order": "none"}, "notes_on_the_results": {"notes": ["In 10²¹ V/m², Vzz comes out as +12.1 (asymmetry 0.55) at Pt. That isn't given as a value, since it's what is left of large parts that cancel, on which our codes have disagreed.", "By Löwdin's projections, O's p orbital along the axis of Vzz holds 1.68 electrons, and the two across it 1.71 each on average. These counts move charge from anions to cations, so they compare only between sites with like neighbours, and to about 0.03 electron. In our tests an imbalance of under 0.2 electron followed the gradient poorly.", "At Ca1, Ca2 and Ca3, a coarser mesh of k-points may change the gradient by up to a quarter, or by 0.04 × 10²¹ V/m² where it is small."]}, "run_times": {"this_property": ["r²SCAN single point with electric field gradients, 2 runs (18 atoms): 31 s (200 k-points) and 44 s (420 k-points) on 16 vCPUs (Intel Xeon).", "r²SCAN single point (18 atoms, 200 k-points): 19 s on 16 vCPUs (AMD EPYC).", "Together these used 25 vCPU-minutes."]}}